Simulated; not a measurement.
{"formula": "AgCuAl2Te4", "space_group": "I-42m", "property": "Seebeck coefficient against doping and temperature", "of": {"carriers": "electrons"}, "method": {"name": "Boltzmann equation at a constant relaxation time, on r²SCAN's bands with spin–orbit coupling and without rVV10", "program": "The DFT code and BoltzTraP2 26.3.1", "known_error": "In our tests on 18 doped crystals with gaps under 1 eV in r²SCAN, it missed 76 measured coefficients by 24 μV/K in the median, and nine in ten by under 100."}, "notes": ["BoltzTraP2 interpolated the bands from 163 k-points that symmetry leaves distinct, and misses further points near the edges by about 1 meV.", "Each mass is that of one parabolic band with as many electrons and the same conductivity or Seebeck coefficient. Those are of the electrons alone, and count the undoped crystal's own among them.", "The values without an axis are for grains of all orientations side by side.", "While one sign of carrier conducts, the coefficient depends on how the relaxation time changes with energy, and not on its length. The second set of values has scattering in proportion to the density of states, which in doped crystals missed measurements by more, nearly always falling short, and sometimes had the wrong sign.", "Doping only moves the Fermi level in the static crystal's bands, which is crude at 10²¹ per cm³. Phonon drag and polarons are left out, and whether the crystal can be so doped or so heated isn't calculated.", "The remaining notes are on the crystal's structure and ground state.", "r²SCAN+rVV10 puts Cu's and Ag's filled d levels too high, so such a compound's gap is typically 0.6 to 1.1 eV too narrow, and can close.", "With spin–orbit coupling a gap in r²SCAN+rVV10 is usually too narrow, so it needn't be nearer the real one than the gap without."], "caution": "Some of these results are doubtful; see the notes after them.", "structure": {"cell": {"a": 6.072, "c": 12.382}, "sites": [["Ag", "2a", 0, 0, 0], ["Cu", "2b", 0, 0, 0.5], ["Al", "4d", 0, 0.5, 0.25], ["Te", "8i", 0.2368, 0.2368, 0.3747]], "relaxed_in": "r²SCAN+rVV10", "starting_structure": "a calculated one from the Alexandria database"}, "values": {"net_doping_per_cm3": [1e+18, 1e+19, 1e+20, 1e+21], "seebeck_coefficient_microvolt_per_K": {"300 K": [-295, -158, -70, null], "600 K": [-455, -274, -133, -68], "900 K": [-536, -355, -191, -95]}, "seebeck_coefficient_with_scattering_by_density_of_states_microvolt_per_K": {"300 K": [-197, -42, -27, null], "600 K": [-317, -139, -48, 8], "900 K": [-399, -214, -77, -1]}, "seebeck_coefficient_by_axis_microvolt_per_K": {"a": {"300 K": [-296, -159, -71, null], "600 K": [-458, -276, -136, -76], "900 K": [-542, -361, -198, -104]}, "c": {"300 K": [-293, -156, -65, null], "600 K": [-448, -266, -122, -30], "900 K": [-516, -337, -168, -45]}}, "conductivity_over_relaxation_time_1e18_per_ohm_m_s": {"300 K": [0.16, 1.4, 11, null], "600 K": [0.12, 1.2, 9.9, 65], "900 K": [0.11, 1.0, 9.1, 62]}, "conductivity_over_relaxation_time_by_axis_1e18_per_ohm_m_s": {"a": {"300 K": [0.17, 1.5, 12, null], "600 K": [0.14, 1.3, 11, 81], "900 K": [0.12, 1.2, 10, 78]}, "c": {"300 K": [0.13, 1.1, 8.0, null], "600 K": [0.097, 0.92, 7.3, 34], "900 K": [0.079, 0.75, 6.3, 30]}}, "undoped_seebeck_coefficient_microvolt_per_K": {"600 K": -419, "900 K": -292}, "undoped_seebeck_coefficient_with_scattering_by_density_of_states_microvolt_per_K": {"600 K": -642, "900 K": -437}, "undoped_seebeck_coefficient_by_axis_microvolt_per_K": {"a": {"600 K": -440, "900 K": -315}, "c": {"600 K": -362, "900 K": -227}}, "undoped_conductivity_over_relaxation_time_1e18_per_ohm_m_s": {"600 K": 0.00049, "900 K": 0.02}, "undoped_conductivity_over_relaxation_time_by_axis_1e18_per_ohm_m_s": {"a": {"600 K": 0.00054, "900 K": 0.022}, "c": {"600 K": 0.0004, "900 K": 0.016}}, "undoped_carriers_of_each_sign_per_cm3": {"600 K": 2900000000000000.0, "900 K": 1.4e+17}, "fermi_level_above_the_conduction_band_bottom_eV": {"300 K": [-0.01, 0.07, 0.21, null], "600 K": [-0.11, 0.02, 0.19, 0.5], "900 K": [-0.25, -0.07, 0.15, 0.47]}, "conductivity_mass_in_electron_masses": {"300 K": [0.18, 0.2, 0.27, null], "600 K": [0.23, 0.24, 0.28, 0.43], "900 K": [0.27, 0.28, 0.31, 0.45]}, "seebeck_mass_in_electron_masses": {"300 K": [0.21, 0.31, 0.51, null], "600 K": [0.37, 0.41, 0.55, 1.2], "900 K": [0.51, 0.53, 0.64, 1.1]}, "highest_power_factor_over_relaxation_time_1e10_W_per_m_K2_s": {"300 K": 8.8, "600 K": 30, "900 K": 56}, "doping_at_that_power_factor_per_cm3": {"300 K": 9e+20, "600 K": 1e+21, "900 K": 1e+21}, "seebeck_coefficient_at_that_power_factor_microvolt_per_K": {"300 K": -38, "600 K": -68, "900 K": -95}, "with_a_coefficient_of_at_least_100_microvolt_per_K": {"highest_power_factor_over_relaxation_time_1e10_W_per_m_K2_s": {"300 K": 5.2, "600 K": 19, "900 K": 55}, "doping_at_that_power_factor_per_cm3": {"300 K": 4e+19, "600 K": 2e+20, "900 K": 8e+20}, "seebeck_coefficient_at_that_power_factor_microvolt_per_K": {"300 K": -101, "600 K": -101, "900 K": -101}}, "gap_of_these_bands_eV": 0.89}, "ground_state": {"method": "r²SCAN+rVV10", "program": "dft", "energy_above_hull_meV_per_atom": 22, "magnetic_order": "none"}, "notes_on_the_results": {"notes": ["The undoped crystal's own electrons and holes change the coefficient by 10 μV/K or more up to 10¹⁸ per cm³ at 900 K, and the second set's often at heavier doping and lower temperature too. Those values hang on the gap, and on giving electrons and holes the same relaxation time. r²SCAN usually makes a gap too narrow. HSE06 gives these bands a gap of 1.30 eV.", "The bands have a gap of 0.89 eV, against a gap of 1.05 eV without spin–orbit coupling.", "Within 0.3 eV of their bottom, the conduction bands have minima at Γ (one valley) and at the zone-boundary point k = (0.5, 0.5, 0) (2 valleys, 0.09 eV higher). Here k is in the reciprocal axes of the conventional cell. Valleys with a barrier of under 15 meV between them count as one.", "The undoped values hang on the gap, and the coefficient above all on the assumption that electrons and holes have the same relaxation time. At 600 K they hold only for a perfect crystal, since a real one's defects can outnumber so few carriers. At 300 K the gap is too wide for the sums to give them.", "A null Seebeck coefficient at one doping is where the Fermi level would lie over 0.5 eV beyond the gap, which wasn't calculated.", "The highest power factor is sought among the dopings of 10¹⁷ to 10²¹ per cm³ that give the coefficient the carriers' own sign, and leave the Fermi level within 0.5 eV of the gap. At 300, 600 and 900 K it is still rising at one of those limits. At 300, 600 and 900 K its coefficient is under 100 μV/K in size, so the carriers' own conduction of heat would leave a poor thermoelectric."]}, "run_times": {"this_property": ["r²SCAN single point, 2 runs (8 atoms): 7 s (36 k-points) and 14 s (200 k-points) on 4 vCPUs (AMD EPYC).", "r²SCAN single point with band energies, 2 runs (8 atoms, 36 k-points): 10 s (bands at 14 k-points) and 15 s (bands at 49 k-points) on 4 vCPUs (AMD EPYC).", "r²SCAN+SOC single point with band energies, 3 runs (8 atoms, 36 k-points): from 13 s (bands at 27 k-points) to 31 s (bands at 91 k-points) on 16 vCPUs (AMD EPYC), summing to 71 s.", "r²SCAN+SOC single point with band energies (8 atoms, 36 k-points, bands at 3 k-points): 16 s on 4 vCPUs (AMD EPYC).", "BoltzTraP2, band interpolation and Boltzmann transport (8 atoms, 16 bands, 163 irreducible k-points): 9 s on 4 vCPUs (Intel Xeon).", "BoltzTraP2, band interpolation and search for valleys (8 atoms, 16 bands, 163 irreducible k-points): 10 s on 4 vCPUs (Intel Xeon).", "Together these used 24 vCPU-minutes."]}}